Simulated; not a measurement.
{"formula": "Sc2SnO", "space_group": "Pnma", "property": "orbital make-up of the electronic states", "method": {"name": "r²SCAN, with Löwdin's projections of the states", "program": "our DFT code", "known_error": "In our tests on 61 crystals, our DFT code and VASP agreed within 0.05 eV on a centre and 1 point on a share nine times in ten, but another choice of orbitals often changes a share by 10 to 60% of itself, and typically moves a centre by 0.1 eV, or by 0.3 for an early metal's d and 0.7 for a metal's p."}, "notes": ["Our DFT code projects the states on free atoms' orbitals, made orthogonal by Löwdin's method, and our own script averages over energy, so counts and shares are approximate.", "A shell's centre is the mean energy of the middle 80% of its filled states, over all its element's atoms, and its marks are the means around their 10% and 90% points. Its count includes its share of the bonds, so a formally empty shell has one too.", "What a shell has below the lowest energy that is counted, as in the 2s bands of N, O and F, is left out, so its count can be short.", "Energies are from the Fermi level, and states are counted down to −12 eV, or −17 for Sn 5s. A shell may have gaps between its marks, so its centre is a mean and needn't be a level. Weight in a distant band can pull a mark far out, and the centre too.", "Densities of states are of both spins, and are converged to about 5%, except beside narrow peaks and in dips. Those at the Fermi level are averaged over about 0.1 eV, so beside a steep edge they take in its tail.", "The rest of the states lies in shells that aren't named, such as most elements' outer s, or in no orbital, as between the atoms. Most metals' empty p shells aren't projected on, so their neighbours' counts and shares take in part of that weight.", "The d shell of Sc is wide enough to take in part of the neighbours' states, so its weight in the filled states and at the Fermi level can be too high.", "These states are calculated without spin–orbit coupling, which would split Sn 5p."], "caution": "The crystal's structure or ground state is in some doubt; see the notes after the results.", "values": {"filled_shells": {"Sc 3d": {"electrons_per_atom": 1.6, "centre_eV": -3.18, "lower_mark_eV": -7.0, "upper_mark_eV": -0.4}, "Sn 5s": {"electrons_per_atom": 1.5, "centre_eV": -7.65, "lower_mark_eV": -8.9, "upper_mark_eV": -5.1}, "Sn 5p": {"electrons_per_atom": 3.3, "centre_eV": -2.32, "lower_mark_eV": -4.6, "upper_mark_eV": -1.2}, "O 2p": {"electrons_per_atom": 4.9, "centre_eV": -6.24, "lower_mark_eV": -7.1, "upper_mark_eV": -5.2}}, "states_at_the_fermi_level_per_eV_per_atom": 0.42, "mean_states_per_eV_per_atom_in_ranges_from_the_fermi_level": {"−1.5 to 0 eV": 0.27, "−0.3 to 0 eV": 0.33, "0 to 0.3 eV": 0.5, "0 to 1.5 eV": 0.74}, "shares_at_the_fermi_level_percent": {"Sc 3d": 77, "Sn 5p": 10, "O 2p": 2, "Sn 5s": 1, "the rest": 10}, "states_at_the_fermi_level_per_eV_per_atom_of_its_element": {"Sc 3d": 0.65, "Sn 5s": 0.015, "Sn 5p": 0.18, "O 2p": 0.037}}, "structure": {"cell": {"a": 9.743, "b": 3.442, "c": 9.284}, "sites": [["Sc", "4c", 0.0724, 0.25, 0.1949], ["Sc", "4c", 0.1241, 0.25, 0.5634], ["Sn", "4c", 0.1891, 0.25, 0.8794], ["O", "4c", 0.487, 0.25, 0.1086]], "relaxed_in": "r²SCAN", "starting_structure": "a calculated one from the Alexandria database"}, "ground_state": {"method": "r²SCAN", "program": "our DFT code", "energy_above_hull_meV_per_atom": 95, "magnetic_order": "ferromagnetic"}, "notes_on_the_results": {"notes": ["Within 1.5 eV of the Fermi level the density of states, per eV and atom and averaged over about 0.1 eV, is highest (1.08) at the upper end of that range. Within 1.5 eV of the Fermi level it is lowest (0.13) at −0.95 eV.", "The remaining notes are on the crystal's structure and ground state.", "DFT often gives a metal weak moments that the real one lacks, so this one's may not be real."]}, "run_times": {"this_property": ["Our DFT code, r²SCAN single point with density of states (16 atoms, 160 k-points, 931-point k-mesh for the density of states, spin-polarised): 2.0 min on 16 vCPUs (AMD EPYC)."]}}